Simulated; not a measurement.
{"material": "amorphous Zr₆₂Ti₃₈ oxide", "family": "optical oxide films and glasses", "design": {"base": "Zr", "second": "Ti", "second_percent": 38, "third": null, "third_percent": 0, "fourth": null, "fourth_percent": 0}, "nominal_atomic_percent": {"O": 66.67, "Ti": 12.67, "Zr": 20.67}, "method": "One cell of this glass, which learned potentials quenched from the melt and DFT then relaxed. One cell's values scatter about the glass's. Springs kept the hot anions from pairing. So fast a quench leaves more disorder than a real glass has, and the composition may really crystallise or unmix. VASP then calculated the cells in r²SCAN+rVV10 at one k-point, without spin. A learned potential proposes how the ions follow a strain or a field, and directions in which it slides are pinned. That can leave one cell's modulus a fifth too high. The moduli are Voigt's averages, an upper bound. Neighbours are counted within 1.32 times the cation's usual distance to its three nearest anions, and their means are over the cations. The mean bond length averages each kind of bond's median. The formation energy is from the elements' crystals and molecules, with no correction. The electrons' responses are plain r²SCAN's. The spectrum is of independent electrons on a finer mesh, with the empty bands raised by HSE06's shift. Tauc's line is fitted where α is 30,000 to 200,000 per cm, and no gap is given where it ends well below the cells' lowest transitions. The index is at 633 nm, from ε∞ in a finite field, with that spectrum's dispersion.", "check_against_measurements": {"summary": "Against measurements on dense films and bulk glasses of oxides and oxynitrides, this method's mean error, and its root-mean-square error in a change, were: density 1% low and 5% (45 cases); Young's modulus 18% low and 21% (29 cases); index 1% high and 3% (34 cases); dielectric constant κ 3% low and 37% (76 cases); Tauc gap 13% low and 23% (31 cases, and 1 with no value). Over amorphous materials of all sorts, they were 1% high and 2% for 50 bond lengths, and 1% high and 13% for 53 coordination numbers. No formation energy or thermal conductivity was compared.", "properties": {"density": {"bar": "met", "least_change_taken_as_resolved": "12%"}, "Young's modulus": {"bar": "missed, with an error in a change of 21% (23% among films), against a bar of 11% and 64% for predicting no change", "least_change_taken_as_resolved": "26%"}, "refractive index": {"bar": "missed, with an error in a change of 4.1% among films, against a bar of 3.5% and 19% for predicting no change", "least_change_taken_as_resolved": "7%"}, "dielectric constant κ": {"bar": "missed, with an error in a change of 37% (45% among films), against a bar of 15% and 90% for predicting no change", "least_change_taken_as_resolved": "57%"}, "Tauc gap": {"bar": "missed, with an error in a change of 23%, against a bar of 9% and 39% for predicting no change", "least_change_taken_as_resolved": "26%"}, "mean bond length": {"bar": "missed, with an error in a change of 2.7% among films, against a bar of 2% and 22% for predicting no change", "least_change_taken_as_resolved": "4%"}, "mean coordination number": {"bar": "missed, with an error in a change of 13% (15% among films), against a bar of 10% and 69% for predicting no change", "least_change_taken_as_resolved": "17%"}}}, "known_limit": "In the comparison with measurements, five of nine films with much La or Zr had a calculated κ of 1.6 to 1.8 times the measured one, though two of LaLuO₃ had a third too little. So a rise in κ that comes from adding either may not be real.", "atoms_in_the_cell": {"O": 68, "Ti": 13, "Zr": 21}, "density_g_per_cm3": 4.92, "youngs_modulus_gpa": 130.001, "mean_coordination": 6.294, "mean_bond_length_angstrom": 2.068, "formation_energy_ev_per_atom": -3.514, "static_dielectric_constant": 26.267, "refractive_index": 2.271, "tauc_gap_ev": 4.251, "bulk_modulus_gpa": 114.358, "shear_modulus_gpa": 49.599, "electronic_dielectric_constant": 4.93, "hse06_gap_between_levels_at_gamma_ev": 4.261, "failures": [], "structure_from_the_learned_potential": {"cubic_cell_side_angstrom": 10.707, "positions_angstrom": {"O": [[6.179, 6.071, 8.826], [1.907, 10.601, 9.243], [8.256, 4.343, 1.306], [10.557, 7.411, 9.706], [1.797, 2.957, 3.858], [7.387, 9.885, 0.506], [9.821, 9.708, 8.127], [2.472, 0.788, 2.005], [6.895, 7.195, 2.754], [1.398, 5.112, 9.151], [8.999, 6.75, 7.498], [8.468, 0.921, 6.141], [10.493, 10.489, 3.223], [10.455, 1.884, 1.76], [7.497, 8.727, 8.629], [5.624, 9.455, 4.227], [3.054, 2.373, 6.928], [0.891, 3.534, 7.005], [6.282, 10.309, 6.69], [0.454, 8.626, 5.02], [7.769, 0.531, 8.738], [2.981, 9.061, 10.58], [9.873, 6.386, 1.64], [7.634, 10.387, 3.107], [2.222, 8.784, 2.893], [10.508, 1.918, 4.748], [1.489, 7.161, 1.016], [9.596, 4.964, 10.015], [1.044, 2.493, 9.735], [2.742, 5.849, 6.535], [5.546, 2.051, 3.549], [9.623, 4.444, 3.831], [7.678, 4.25, 8.621], [3.928, 4.266, 4.133], [1.506, 6.22, 3.553], [5.351, 7.849, 0.733], [7.935, 6.277, 5.183], [1.801, 0.477, 4.586], [9.437, 7.417, 3.721], [3.783, 6.023, 2.045], [5.558, 4.818, 6.334], [4.39, 0.475, 5.371], [0.805, 4.31, 1.132], [3.558, 1.791, 9.442], [5.585, 7.495, 6.734], [6.033, 2.215, 6.184], [3.843, 9.82, 7.502], [9.943, 0.001, 10.503], [3.834, 4.27, 8.895], [7.762, 7.027, 10.531], [3.941, 7.478, 8.892], [6.072, 4.191, 0.264], [8.054, 2.081, 3.484], [8.268, 3.779, 6.22], [4.448, 9.819, 1.967], [8.742, 9.151, 5.773], [5.363, 1.623, 0.695], [7.999, 1.8, 0.669], [0.158, 6.274, 5.981], [1.514, 7.977, 7.638], [5.215, 10.266, 9.743], [9.627, 8.909, 1.372], [6.668, 4.39, 3.498], [3.399, 8.578, 5.142], [3.469, 3.52, 0.994], [5.957, 2.112, 8.822], [0.686, 0.825, 6.808], [9.464, 2.336, 8.939]], "Ti": [[4.555, 3.238, 10.36], [1.078, 1.462, 3.031], [0.295, 5.898, 0.357], [2.053, 3.444, 8.559], [7.601, 5.222, 10.265], [4.97, 9.011, 6.056], [1.509, 2.309, 5.828], [9.39, 7.378, 5.552], [8.059, 9.944, 7.364], [6.611, 0.669, 10.213], [2.666, 8.948, 8.643], [5.438, 3.703, 4.729], [9.054, 3.061, 4.665]], "Zr": [[1.908, 7.138, 5.253], [3.381, 7.842, 1.458], [6.573, 0.672, 4.737], [0.288, 6.341, 8.011], [4.594, 1.157, 7.439], [9.096, 0.223, 1.741], [3.477, 0.304, 0.197], [7.385, 5.588, 7.01], [3.455, 10.259, 3.776], [6.408, 8.958, 2.266], [8.297, 5.816, 2.991], [9.929, 3.095, 0.14], [5.876, 7.955, 9.586], [0.104, 0.705, 8.817], [0.273, 8.036, 2.598], [2.541, 4.618, 2.586], [4.319, 5.834, 7.663], [9.132, 8.763, 10.032], [6.72, 2.918, 1.952], [7.741, 2.415, 7.743], [10.381, 10.521, 5.306]]}}, "structure_relaxed_by_dft": {"cubic_cell_side_angstrom": 10.697, "positions_angstrom": {"O": [[6.175, 6.082, 8.817], [1.914, 10.602, 9.237], [8.252, 4.309, 1.297], [10.556, 7.392, 9.688], [1.786, 2.956, 3.848], [7.386, 9.842, 0.481], [9.821, 9.704, 8.102], [2.459, 0.781, 1.993], [6.875, 7.189, 2.748], [1.413, 5.101, 9.165], [9.001, 6.751, 7.485], [8.469, 0.915, 6.141], [10.491, 10.461, 3.23], [10.439, 1.867, 1.762], [7.498, 8.714, 8.598], [5.645, 9.441, 4.239], [3.056, 2.365, 6.894], [0.891, 3.526, 7.017], [6.275, 10.312, 6.691], [0.453, 8.601, 5.026], [7.775, 0.526, 8.731], [2.961, 9.045, 10.572], [9.855, 6.372, 1.653], [7.618, 10.404, 3.072], [2.227, 8.757, 2.921], [10.499, 1.908, 4.738], [1.482, 7.157, 1.019], [9.58, 4.968, 10.004], [1.044, 2.49, 9.736], [2.715, 5.844, 6.564], [5.511, 2.051, 3.533], [9.613, 4.442, 3.811], [7.652, 4.244, 8.612], [3.896, 4.274, 4.148], [1.495, 6.206, 3.553], [5.337, 7.839, 0.736], [7.936, 6.255, 5.168], [1.802, 0.488, 4.589], [9.395, 7.431, 3.712], [3.789, 6.008, 2.054], [5.553, 4.825, 6.316], [4.388, 0.48, 5.369], [0.794, 4.306, 1.135], [3.554, 1.795, 9.408], [5.602, 7.477, 6.716], [6.039, 2.222, 6.176], [3.849, 9.819, 7.497], [9.928, 0.005, 10.471], [3.842, 4.262, 8.881], [7.761, 7.03, 10.514], [3.949, 7.486, 8.87], [6.058, 4.188, 0.264], [8.017, 2.103, 3.516], [8.276, 3.789, 6.223], [4.441, 9.805, 1.973], [8.727, 9.141, 5.756], [5.349, 1.615, 0.683], [7.972, 1.77, 0.677], [0.162, 6.254, 5.963], [1.513, 7.973, 7.63], [5.209, 10.25, 9.742], [9.651, 8.899, 1.346], [6.628, 4.399, 3.477], [3.397, 8.588, 5.164], [3.452, 3.498, 0.996], [5.965, 2.107, 8.827], [0.69, 0.827, 6.805], [9.449, 2.35, 8.95]], "Ti": [[4.548, 3.231, 10.349], [1.071, 1.446, 3.026], [0.281, 5.906, 0.366], [2.05, 3.439, 8.558], [7.584, 5.225, 10.246], [4.989, 9.0, 6.045], [1.522, 2.318, 5.806], [9.394, 7.365, 5.539], [8.066, 9.929, 7.344], [6.623, 0.673, 10.2], [2.667, 8.944, 8.636], [5.415, 3.706, 4.717], [9.056, 3.066, 4.669]], "Zr": [[1.922, 7.133, 5.246], [3.371, 7.824, 1.465], [6.574, 0.687, 4.726], [0.314, 6.315, 7.995], [4.598, 1.141, 7.435], [9.104, 0.195, 1.724], [3.462, 0.305, 0.189], [7.382, 5.596, 6.999], [3.45, 10.248, 3.782], [6.391, 8.958, 2.26], [8.268, 5.81, 2.989], [9.903, 3.107, 0.163], [5.874, 7.981, 9.587], [0.111, 0.725, 8.813], [0.27, 8.027, 2.612], [2.523, 4.611, 2.574], [4.323, 5.827, 7.661], [9.13, 8.747, 10.003], [6.698, 2.906, 1.949], [7.74, 2.416, 7.738], [10.38, 10.51, 5.32]]}}, "run_times": ["melt and quench on the learned potential PET-MAD-S 1.6 (with VASP's single points, to correct its pressure), 4 runs (99 to 102 atoms): 5,286 to 8,574 s each on 4 vCPUs (AMD EPYC).", "r²SCAN+rVV10 relaxation in VASP, 6 runs (99 to 102 atoms): 542 to 1,895 s each on 16 vCPUs (AMD EPYC, Intel Xeon).", "r²SCAN response to a field in VASP, 4 runs (102 atoms): 1,405 to 2,156 s each on 16 vCPUs (AMD EPYC, Intel Xeon).", "r²SCAN+rVV10 force constants in VASP, 4 runs (102 atoms): 438 to 1,216 s each on 16 vCPUs (AMD EPYC, Intel Xeon).", "r²SCAN+rVV10 elastic constants in VASP, 6 runs (99 to 102 atoms): 821 to 1,682 s each on 16 vCPUs (AMD EPYC, Intel Xeon).", "HSE06 levels in VASP, 4 runs (102 atoms): 192 to 439 s each on 16 vCPUs (AMD EPYC, Intel Xeon).", "r²SCAN optical spectrum in VASP, 4 runs (102 atoms): 630 to 1,370 s each on 16 vCPUs (AMD EPYC).", "melt and quench on the learned potential PET-MAD-S 1.6, 2 runs (102 atoms): 7,143 to 7,665 s each on 4 vCPUs (AMD EPYC)."]}